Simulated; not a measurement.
{"formula": "LaFe3Al2", "space_group": "P6/mmm", "property": "magnetic ground state among collinear orders", "method": {"name": "r²SCAN", "program": "dft", "known_error": "On metals of V to Ni other than oxides and halides in our tests, it told rightly whether a magnet has a net moment or is an antiferromagnet in 82 of 96, made strong magnets' net moments 14% too large on average, and gave moments to 13 of 22 that have no magnetic order. Its competing phases and elements may have used any of our builds. Put on one zero, their energies agreed within 0.13 meV per atom in nine of ten, but about one magnetic run in fifty ended in another state."}, "notes": ["The moments are spins alone, and a site's is that within a sphere whose radius is about 0.4 of its atom's shortest bond.", "r²SCAN puts the magnetic metals Cr, Fe and Co too low in energy beside many of their compounds, so one that has been made can seem unstable, most of all where that element is among its competing phases.", "Plain r²SCAN's moments in the antiferromagnetic metals that we tested were about right where the measured ones are large, but 1 to 2 μB too high where those are about 2 μB or less. Plain r²SCAN also gives moments, small or large, to many metals that have no magnetic order."], "caution": "Some of these results are doubtful; see the notes after them.", "values": {"magnetic_order": "antiferromagnetic", "kind_of_order_is_decided_in_this_method": true, "net_moment_μB_per_formula_unit": 0.0, "site_moments_μB": {"Fe": [2.65, -2.65]}, "list_of_orders": [{"order": "the ground state's order (spins opposed in none of the Fe–Fe pairs at 2.64 Å and all at 4.16 Å)", "energy_meV_per_magnetic_atom": -40}, {"order": "parallel spins", "energy_meV_per_magnetic_atom": 0}, {"order": "spins opposed in 1/3 of the Fe–Fe pairs at 2.64 Å and all at 4.16 Å", "energy_meV_per_magnetic_atom": 100}, {"order": "spins opposed in 1/3 of the Fe–Fe pairs at 2.64 Å and none at 4.16 Å", "energy_meV_per_magnetic_atom": 122}]}, "structure": {"cell": {"a": 5.287, "c": 4.162}, "sites": [["La", "1a", 0, 0, 0], ["Fe", "3g", 0.5, 0, 0.5], ["Al", "2c", "1/3", "2/3", 0]], "relaxed_in": "r²SCAN", "starting_structure": "a calculated one from the Alexandria database"}, "ground_state": {"method": "r²SCAN", "program": "dft", "energy_above_hull_meV_per_atom": 142}, "notes_on_the_results": {"notes": ["By their coarse meshes of k-points, the list's energies can be several meV off.", "Spins are parallel out to 2.64 Å, and opposed in all of the Fe–Fe pairs at 4.16 Å and in none at 4.58 Å. The spins form alternating (001) layers, 4.2 Å apart.", "This is the lowest state found from ten collinear starts. The list's distances and energies, per Fe, are from rougher runs with fewer k-points, on the structure relaxed from parallel spins. With the full k-points, and relaxed only where that promised a gain, this state lies 39 meV per Fe below parallel spins. Relaxing this order promised next to no gain, so its structure is the one to which the parallel start relaxed. The list leaves out further states, from +197 up."]}}